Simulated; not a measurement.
{"formula": "ZrPt2Cu2", "space_group": "C2/m", "property": "Bader charges", "method": {"name": "r²SCAN, with Bader's analysis of the density", "program": "our DFT code", "known_error": "In our tests on over 100 crystals, our DFT code's and VASP's mean charges of an element differed by 0.01 e in the median, and by about 0.3 e at most, in perchlorates, where our DFT code's match a calculation with all the electrons."}, "notes": ["A Bader charge is not an oxidation state: in a salt it's usually smaller, and in an alloy it also counts how the atoms share the space.", "Our own script averages the atoms' charges, and gives any maximum of the density on a bond between two like atoms of a non-metal or metalloid to those atoms.", "Electrons between the atoms, as in an electride, count as an atom's unless the density has a maximum there.", "The values leave out spin–orbit coupling."], "structure": {"cell": {"a": 8.638, "b": 3.953, "c": 6.071, "beta": 133.77}, "sites": [["Zr", "2a", 0, 0, 0], ["Pt", "4i", 0.2057, 0, 0.6214], ["Cu", "4i", 0.4087, 0, 0.2222]], "relaxed_in": "r²SCAN", "starting_structure": "a calculated one from the Alexandria database"}, "values": {"mean_charges_e": {"Zr": 1.82, "Pt": -0.92, "Cu": 0.02}, "mean_basin_volumes_Å3": {"Zr": 12.2, "Pt": 19.2, "Cu": 12.1}}, "ground_state": {"method": "r²SCAN", "program": "our DFT code", "energy_above_hull_meV_per_atom": 102, "magnetic_order": "none"}, "run_times": {"this_property": ["Our DFT code, r²SCAN single point with Bader charges (5 atoms, 1,215 k-points): 27 s on 4 vCPUs (AMD EPYC)."]}}